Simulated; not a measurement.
{"formula": "CeCoGe", "space_group": "P4/nmm", "property": "electric field gradients and quadrupole couplings", "method": {"name": "r²SCAN", "program": "dft", "known_error": "In our tests on 74 crystals, none a known magnet or with a U, 83 quadrupole couplings lay typically 10% from the measured ones, but small ones can be far off, and in four salts with nearly degenerate d orbitals Fe's Mössbauer splittings were mostly 1.6 to 3 times too large."}, "notes": ["The gradients are for atoms at rest. Vzz is the tensor's principal value of largest size. A coupling is the size of eQVzz/h, for the isotope's tabulated quadrupole moment Q (Stone, IAEA, INDC(NDS)-0833, 2021).", "Spin–orbit coupling is left out, which can move the gradients at and beside Ce. In our tests it moved some heavy elements' by next to nothing, and Bi's in Bi₂Se₃ by over half.", "The gradients are those of the magnetic state, whose order, uneven filling of the orbitals or slight distortion can give a site a gradient or an asymmetry that the structure's symmetry forbids. Where it makes a site's atoms differ, the largest is given. An NQR line leaves out the hyperfine field of that order, which would split it.", "The remaining notes are on the crystal's structure and ground state.", "r²SCAN leaves the 4f electron of trivalent Ce at the Fermi level, which can make an insulator a metal. A partly filled 4f shell has several states in r²SCAN, and a calculation can end in one that is up to 0.1 eV per atom above the lowest. r²SCAN puts the magnetic metals Cr, Fe and Co too low in energy beside many of their compounds, so one that has been made can seem unstable, most of all where that element is among its competing phases.", "r²SCAN can give a metal moments that are too large, or that the real one lacks, and can choose the wrong order."], "caution": "Some of these results are doubtful; see the notes after them.", "values": {"sites": {"Ce": {"Vzz_1e21_V_per_m2": null}, "Co": {"Vzz_1e21_V_per_m2": -2.92, "asymmetry": 0.0, "Vzz_axis": "along c", "isotope": "59Co", "quadrupole_coupling_size_MHz": 29.6, "highest_NQR_line_MHz": 6.35}, "Ge": {"Vzz_1e21_V_per_m2": 1.15, "asymmetry": 0.0, "isotope": "73Ge", "quadrupole_coupling_size_MHz": 5.46, "highest_NQR_line_MHz": 0.91}}}, "structure": {"origin_choice": 2, "cell": {"a": 4.211, "c": 6.628}, "sites": [["Ce", "2c", 0.25, 0.25, 0.3051], ["Co", "2a", 0.75, 0.25, 0], ["Ge", "2c", 0.25, 0.25, 0.8113]], "relaxed_in": "r²SCAN", "starting_structure": "a measured one from the Crystallography Open Database"}, "ground_state": {"method": "r²SCAN", "program": "dft", "energy_above_hull_meV_per_atom": 9, "magnetic_order": "ferrimagnetic"}, "notes_on_the_results": {"notes": ["In 10²¹ V/m², Vzz comes out as +2.58 (asymmetry 0.00) at Ce. That isn't given as a value, since the f shell may be partly filled, and this calculation can't be relied on for which of its orbitals are filled.", "By Löwdin's projections, Co's d orbitals hold 7.83 electrons, and dxy + dx²−y² − (dxz + dyz)/2 − dz² is −0.13, with z along the axis of Vzz. These counts move charge from anions to cations, so they compare only between sites with like neighbours, and to about 0.03 electron. A positive imbalance makes Vzz more positive, but uneven p orbitals, which aren't counted, often outweigh it.", "At Ge, a coarser mesh of k-points may change the gradient by up to a quarter, or by 0.04 × 10²¹ V/m² where it is small.", "The remaining notes are on the crystal's structure and ground state.", "Learned potentials relaxed some other structures of this formula and put them higher, and DFT didn't calculate them, so one may still be lower."]}, "run_times": {"this_property": ["r²SCAN single point with electric field gradients, 2 runs (6 atoms, spin-polarised): 72 s (1,536 k-points) and 2.1 min (3,388 k-points) on 16 vCPUs (AMD EPYC).", "r²SCAN single point (6 atoms, 720 k-points, spin-polarised): 2.8 min on 4 vCPUs (AMD EPYC).", "Together these used 64 vCPU-minutes."]}}